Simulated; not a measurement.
{"material": "amorphous Zr₁O₁.₇₁N₀.₁₉ on SiGe₃", "family": "amorphous insulators on silicon, germanium and other cubic channels", "design": {"channel": "SiGe3", "host": "Zr", "guest": null, "share": 0.1, "nitrogen": 0.1}, "what": "one periodic stack of amorphous Zr₁O₁.₇₁N₀.₁₉ and SiGe₃(001), with two interfaces", "formula": "Zr42Ge64N10O85Si24", "method": "A stack is periodic, with two abrupt interfaces on SiGe₃(001), and has no native oxide, interlayer, hydrogen or fixed charge. The insulator has just enough extra anions to take the electrons of the faces' cut bonds. The channel is an unstrained, ordered cell of eight atoms, and not a random alloy. The insulator was melted and quenched between the faces by the learned potential PET-MAD, with every mass set to 25 u, under restraints that keep the channel whole, its back bonds free of anions, the anions apart and the film unpolarised. Then r²SCAN relaxed it for up to about eight steps at one k-point, with the channel's inner planes held, and lined up the two sides by the potentials at their atoms. The insulator's edges are medians over 6 cells of the glass alone, which PET-MAD quenched and r²SCAN relaxed. They are from PBE0 with 1/ε∞ of exact exchange, in one snapshot of PET-MAD's zero-point and 300 K vibrations. The channel's edges are HSE06's at r²SCAN's lattice, with the valence edge raised as spin–orbit coupling raises r²SCAN's. The code is our DFT code, but for the channel's lattice and spin–orbit shift and the glass's ε∞, which are VASP's.", "check_against_measurements": {"summary": "This method failed its check, against internal photoemission from one group on 12 channels and photoemission from seven groups on silicon. Between channels, a change in the insulator's conduction edge over the channel's valence edge was 0.68 eV off (root mean square), where 0.5 was allowed and predicting no change gives 0.70. A change of insulator was 0.69 eV off for electrons, against 0.64, and 0.87 for holes, against 0.92. Without silica, both were about twice as far off as predicting no change. Against internal photoemission, the conduction edges of insulators other than silica lay 0.5 eV too low on silicon, on average, and 0.5 eV too high on germanium. Barriers for holes were 0.7 eV too high on average, and Al₂O₃'s and HfO₂'s on silicon 0.9 to 2.3 eV too high. Nine of the alloy channels weren't compared, SiGe among them. The channel's gap, which the barrier for electrons subtracts, is unchecked, as are the density, the permittivity and the bonds.", "properties": {}}, "caveats": ["The potential feels no long-range field, and it sets where the ions near the interface end up, and so the interface's dipole. Melting eight pairs again in r²SCAN moved their mean barriers by up to 0.7 eV, and the standard errors leave that out.", "A stack has a gap if r²SCAN gives it over 0.3 eV at its one k-point. The others are averaged in, and the mean is unsound if they are the majority.", "By our own rule, a cell is partly crystallised if its cations' strongest Bragg peak is over half a perfect crystal's. Glassy ones have 0.15 to 0.4 of it, and some lie between.", "The hybrid's gaps of these glasses can miss those of real films by about 2 eV either way. Silica's is 9.9 eV against a measured 8.9 (Afanas'ev and Stesmans, 2000)."], "this_stack": {"electron_barrier_ev": 1.605, "hole_barrier_ev": 2.315, "r2scan_gap_at_one_k_point_ev": 1.083}, "mean_of_all_stacks": {"electron_barrier_ev": 1.486, "hole_barrier_ev": 2.434, "percent_with_a_gap": 100.0}, "partly_crystallised": false, "strongest_bragg_peak_of_the_cations": 0.238, "mean_atom_of_the_channel_faces": {"bonds_to_insulator_anions": 2.0, "bonds_to_insulator_cations": 0.062, "bonds_along_the_face": 0.0, "share_with_under_four_bonds": 0.0}, "largest_force_left_ev_angstrom": 0.204, "quench_ps": 13.8, "structure_from_learned_potential": {"lattice_angstrom": [[11.229, 0.0, 0.0], [0.0, 11.229, 0.0], [0.0, 0.0, 30.638]], "sites_fractional": [["Ge", 0.0349, 0.0333, 0.4518], ["Ge", 0.2541, 0.2325, 0.4567], ["Ge", 0.0284, 0.5106, 0.4617], ["Ge", 0.2421, 0.744, 0.4563], ["Ge", 0.5431, 0.0157, 0.4655], ["Ge", 0.7283, 0.2449, 0.4609], ["Ge", 0.5477, 0.5372, 0.4718], ["Ge", 0.761, 0.7278, 0.4528], ["Ge", 0.3901, 0.1108, 0.4142], ["Ge", 0.3952, 0.6236, 0.4181], ["Ge", 0.8757, 0.1394, 0.4134], ["Ge", 0.8876, 0.6081, 0.4083], ["Si", 0.1431, 0.379, 0.414], ["Si", 0.1354, 0.8815, 0.4082], ["Si", 0.6209, 0.3849, 0.4163], ["Si", 0.6425, 0.8803, 0.4146], ["Si", 0.2581, 0.0029, 0.3659], ["Si", 0.2602, 0.5055, 0.3693], ["Si", 0.7572, 0.0042, 0.3681], ["Si", 0.7471, 0.4942, 0.3673], ["Ge", 0.0075, 0.2608, 0.3682], ["Ge", 0.004, 0.7529, 0.3664], ["Ge", 0.5016, 0.2543, 0.3693], ["Ge", 0.5076, 0.7587, 0.3695], ["Ge", 0.1264, 0.1236, 0.3207], ["Ge", 0.3736, 0.3764, 0.3207], ["Ge", 0.1264, 0.6236, 0.3207], ["Ge", 0.3736, 0.8764, 0.3207], ["Ge", 0.6264, 0.1236, 0.3207], ["Ge", 0.8736, 0.3764, 0.3207], ["Ge", 0.6264, 0.6236, 0.3207], ["Ge", 0.8736, 0.8764, 0.3207], ["Ge", 0.0014, 0.9986, 0.2739], ["Ge", 0.2486, 0.2514, 0.2739], ["Ge", 0.0014, 0.4986, 0.2739], ["Ge", 0.2486, 0.7514, 0.2739], ["Ge", 0.5014, 0.9986, 0.2739], ["Ge", 0.7486, 0.2514, 0.2739], ["Ge", 0.5014, 0.4986, 0.2739], ["Ge", 0.7486, 0.7514, 0.2739], ["Ge", 0.3736, 0.1236, 0.228], ["Ge", 0.3736, 0.6236, 0.228], ["Ge", 0.8736, 0.1236, 0.228], ["Ge", 0.8736, 0.6236, 0.228], ["Si", 0.1264, 0.3764, 0.228], ["Si", 0.1264, 0.8764, 0.228], ["Si", 0.6264, 0.3764, 0.228], ["Si", 0.6264, 0.8764, 0.228], ["Si", 0.2486, 0.9986, 0.1833], ["Si", 0.2486, 0.4986, 0.1833], ["Si", 0.7486, 0.9986, 0.1833], ["Si", 0.7486, 0.4986, 0.1833], ["Ge", 0.0014, 0.2514, 0.1832], ["Ge", 0.0014, 0.7514, 0.1832], ["Ge", 0.5014, 0.2514, 0.1832], ["Ge", 0.5014, 0.7514, 0.1832], ["Ge", 0.1264, 0.1236, 0.1374], ["Ge", 0.3736, 0.3764, 0.1374], ["Ge", 0.1264, 0.6236, 0.1374], ["Ge", 0.3736, 0.8764, 0.1374], ["Ge", 0.6264, 0.1236, 0.1374], ["Ge", 0.8736, 0.3764, 0.1374], ["Ge", 0.6264, 0.6236, 0.1374], ["Ge", 0.8736, 0.8764, 0.1374], ["Ge", 0.0012, 0.9976, 0.0884], ["Ge", 0.2507, 0.2541, 0.0894], ["Ge", 0.993, 0.5052, 0.0881], ["Ge", 0.2461, 0.7581, 0.091], ["Ge", 0.4909, 0.0056, 0.0877], ["Ge", 0.7547, 0.252, 0.0899], ["Ge", 0.5061, 0.4923, 0.0902], ["Ge", 0.7461, 0.7582, 0.0894], ["Ge", 0.3725, 0.14, 0.0375], ["Ge", 0.3623, 0.6159, 0.0507], ["Ge", 0.8714, 0.121, 0.0422], ["Ge", 0.8715, 0.6414, 0.0401], ["Si", 0.129, 0.3836, 0.0458], ["Si", 0.135, 0.8868, 0.041], ["Si", 0.6526, 0.389, 0.0431], ["Si", 0.6207, 0.8834, 0.0439], ["Si", 0.2329, 0.0256, 0.9916], ["Si", 0.2171, 0.5299, 0.0002], ["Si", 0.7158, 0.0281, 0.999], ["Si", 0.7463, 0.535, 0.9901], ["Ge", 0.0279, 0.2357, 0.0016], ["Ge", 0.0236, 0.7494, 0.9938], ["Ge", 0.5325, 0.2631, 0.9979], ["Ge", 0.5126, 0.7182, 0.0086], ["O", 0.4385, 0.4475, 0.8718], ["O", 0.1408, 0.1324, 0.481], ["N", 0.9107, 0.5832, 0.6824], ["O", 0.2418, 0.2193, 0.7875], ["Zr", 0.99, 0.879, 0.8806], ["O", 0.9847, 0.6778, 0.5612], ["Zr", 0.3533, 0.2451, 0.5647], ["N", 0.823, 0.5289, 0.9423], ["O", 0.6741, 0.3748, 0.8549], ["O", 0.3527, 0.6732, 0.881], ["Zr", 0.2106, 0.6412, 0.8388], ["O", 0.9391, 0.1758, 0.5497], ["O", 0.8582, 0.5197, 0.5923], ["O", 0.4704, 0.5319, 0.5218], ["Zr", 0.717, 0.9779, 0.8936], ["Zr", 0.0946, 0.0891, 0.5547], ["Zr", 0.867, 0.0704, 0.7663], ["O", 0.6818, 0.8083, 0.6715], ["Zr", 0.4945, 0.5982, 0.8366], ["O", 0.0027, 0.9694, 0.5032], ["O", 0.6827, 0.1175, 0.7474], ["O", 0.6249, 0.1333, 0.9839], ["Zr", 0.0885, 0.136, 0.6965], ["O", 0.8032, 0.6922, 0.7507], ["N", 0.6596, 0.6636, 0.8195], ["Zr", 0.3632, 0.903, 0.5571], ["O", 0.7904, 0.9209, 0.7372], ["Zr", 0.4017, 0.8478, 0.9122], ["O", 0.1259, 0.017, 0.8736], ["O", 0.1112, 0.6518, 0.4752], ["O", 0.9762, 0.3123, 0.8655], ["O", 0.4002, 0.7315, 0.5935], ["Zr", 0.1468, 0.3535, 0.8215], ["O", 0.3508, 0.5633, 0.6518], ["N", 0.8139, 0.2935, 0.6103], ["O", 0.9048, 0.1726, 0.7077], ["O", 0.0848, 0.4411, 0.6203], ["O", 0.4249, 0.7102, 0.9601], ["O", 0.0764, 0.6796, 0.7745], ["O", 0.5867, 0.827, 0.7596], ["N", 0.6408, 0.1278, 0.4882], ["Zr", 0.0825, 0.8825, 0.6384], ["Zr", 0.5802, 0.1148, 0.807], ["O", 0.3675, 0.9391, 0.86], ["O", 0.9982, 0.3017, 0.9485], ["Zr", 0.0425, 0.1627, 0.9003], ["O", 0.09, 0.9013, 0.5723], ["O", 0.7395, 0.4156, 0.7651], ["O", 0.6743, 0.3179, 0.679], ["O", 0.8305, 0.1943, 0.8093], ["Zr", 0.0173, 0.5457, 0.7378], ["O", 0.1141, 0.7774, 0.8521], ["Zr", 0.385, 0.8493, 0.757], ["O", 0.739, 0.0275, 0.5743], ["O", 0.2421, 0.9405, 0.7887], ["O", 0.5047, 0.2573, 0.7728], ["O", 0.4738, 0.9323, 0.5078], ["Zr", 0.6997, 0.1918, 0.5542], ["Zr", 0.4499, 0.5231, 0.9339], ["O", 0.0034, 0.4071, 0.7827], ["O", 0.5332, 0.2265, 0.572], ["O", 0.363, 0.6939, 0.798], ["O", 0.6964, 0.0305, 0.6586], ["Zr", 0.7418, 0.4656, 0.6424], ["Zr", 0.9737, 0.3433, 0.5675], ["Zr", 0.0455, 0.7964, 0.5204], ["Zr", 0.4471, 0.5565, 0.5861], ["Zr", 0.3339, 0.7456, 0.661], ["O", 0.7069, 0.7527, 0.5754], ["O", 0.3238, 0.2299, 0.6359], ["O", 0.8697, 0.7602, 0.4963], ["Zr", 0.0941, 0.8681, 0.7641], ["O", 0.2408, 0.7967, 0.7213], ["O", 0.2495, 0.4872, 0.7972], ["O", 0.2388, 0.8132, 0.5103], ["O", 0.442, 0.6821, 0.7174], ["O", 0.2897, 0.4793, 0.9593], ["Zr", 0.7998, 0.6393, 0.5444], ["N", 0.3931, 0.3844, 0.7107], ["O", 0.7714, 0.965, 0.9574], ["O", 0.3039, 0.9523, 0.9547], ["N", 0.8123, 0.8075, 0.8727], ["O", 0.6412, 0.136, 0.8767], ["O", 0.1406, 0.2618, 0.567], ["Zr", 0.6198, 0.6492, 0.7447], ["Zr", 0.7797, 0.187, 0.6617], ["Zr", 0.3535, 0.2128, 0.7318], ["O", 0.9054, 0.0476, 0.892], ["O", 0.4632, 0.0184, 0.773], ["O", 0.4426, 0.8976, 0.6913], ["Zr", 0.6649, 0.9019, 0.6086], ["O", 0.17, 0.2873, 0.6996], ["Zr", 0.3385, 0.5389, 0.7382], ["O", 0.6127, 0.5155, 0.6039], ["O", 0.9402, 0.902, 0.8038], ["O", 0.4954, 0.9541, 0.6044], ["O", 0.1535, 0.7087, 0.6407], ["Zr", 0.2538, 0.3997, 0.6517], ["O", 0.7692, 0.3158, 0.5112], ["O", 0.8795, 0.5246, 0.8568], ["O", 0.5105, 0.5166, 0.7735], ["O", 0.5784, 0.6157, 0.8984], ["O", 0.3336, 0.2863, 0.501], ["O", 0.3331, 0.4191, 0.5888], ["N", 0.5141, 0.3476, 0.9474], ["Zr", 0.9736, 0.4587, 0.9082], ["O", 0.1268, 0.5021, 0.8712], ["Zr", 0.849, 0.7799, 0.6928], ["O", 0.4321, 0.1751, 0.8488], ["Zr", 0.5878, 0.3728, 0.7334], ["O", 0.9834, 0.4566, 0.5131], ["Zr", 0.3727, 0.0531, 0.6468], ["O", 0.1907, 0.2312, 0.8699], ["O", 0.0129, 0.8736, 0.7035], ["O", 0.4857, 0.125, 0.6928], ["Zr", 0.6067, 0.974, 0.714], ["O", 0.5682, 0.8908, 0.9114], ["O", 0.0485, 0.0582, 0.7561], ["N", 0.2933, 0.066, 0.5675], ["O", 0.2573, 0.0679, 0.7015], ["O", 0.1714, 0.5215, 0.7081], ["Zr", 0.7655, 0.8184, 0.8018], ["Zr", 0.7496, 0.6358, 0.8819], ["O", 0.0618, 0.0687, 0.6352], ["Zr", 0.8238, 0.3691, 0.8182], ["O", 0.6088, 0.5951, 0.9864], ["Zr", 0.2762, 0.0776, 0.837], ["N", 0.6825, 0.6192, 0.4876], ["O", 0.1264, 0.1189, 0.9705], ["O", 0.2692, 0.9028, 0.6327], ["O", 0.0093, 0.8119, 0.9412], ["O", 0.1087, 0.6127, 0.9805], ["Zr", 0.5396, 0.2905, 0.8841], ["O", 0.6998, 0.9771, 0.8211], ["Zr", 0.0093, 0.6053, 0.6256], ["O", 0.9241, 0.7911, 0.6321], ["O", 0.6432, 0.5347, 0.6957]]}, "structure_after_r2scan": {"lattice_angstrom": [[11.229, 0.0, 0.0], [0.0, 11.229, 0.0], [0.0, 0.0, 30.638]], "sites_fractional": [["Ge", 0.0281, 0.0256, 0.4505], ["Ge", 0.2435, 0.2261, 0.4552], ["Ge", 0.0204, 0.5039, 0.4587], ["Ge", 0.2308, 0.7381, 0.4556], ["Ge", 0.5344, 0.0098, 0.4646], ["Ge", 0.7239, 0.2369, 0.4598], ["Ge", 0.5327, 0.5311, 0.4702], ["Ge", 0.7473, 0.7216, 0.4515], ["Ge", 0.3838, 0.1085, 0.4138], ["Ge", 0.3876, 0.6234, 0.4177], ["Ge", 0.8726, 0.135, 0.4132], ["Ge", 0.8787, 0.6058, 0.4079], ["Si", 0.1394, 0.3762, 0.4129], ["Si", 0.1305, 0.8774, 0.4073], ["Si", 0.616, 0.3785, 0.4168], ["Si", 0.636, 0.8777, 0.4143], ["Si", 0.2552, 0.9994, 0.3652], ["Si", 0.2573, 0.5032, 0.3684], ["Si", 0.7537, 0.0013, 0.3677], ["Si", 0.7421, 0.4897, 0.3667], ["Ge", 0.0046, 0.2574, 0.3675], ["Ge", 0.9997, 0.7486, 0.3658], ["Ge", 0.4984, 0.2511, 0.3686], ["Ge", 0.5039, 0.7563, 0.3687], ["Ge", 0.1264, 0.1236, 0.3207], ["Ge", 0.3736, 0.3764, 0.3207], ["Ge", 0.1264, 0.6236, 0.3207], ["Ge", 0.3736, 0.8764, 0.3207], ["Ge", 0.6264, 0.1236, 0.3207], ["Ge", 0.8736, 0.3764, 0.3207], ["Ge", 0.6264, 0.6236, 0.3207], ["Ge", 0.8736, 0.8764, 0.3207], ["Ge", 0.0014, 0.9986, 0.2739], ["Ge", 0.2486, 0.2514, 0.2739], ["Ge", 0.0014, 0.4986, 0.2739], ["Ge", 0.2486, 0.7514, 0.2739], ["Ge", 0.5014, 0.9986, 0.2739], ["Ge", 0.7486, 0.2514, 0.2739], ["Ge", 0.5014, 0.4986, 0.2739], ["Ge", 0.7486, 0.7514, 0.2739], ["Ge", 0.3736, 0.1236, 0.228], ["Ge", 0.3736, 0.6236, 0.228], ["Ge", 0.8736, 0.1236, 0.228], ["Ge", 0.8736, 0.6236, 0.228], ["Si", 0.1264, 0.3764, 0.228], ["Si", 0.1264, 0.8764, 0.228], ["Si", 0.6264, 0.3764, 0.228], ["Si", 0.6264, 0.8764, 0.228], ["Si", 0.2486, 0.9986, 0.1833], ["Si", 0.2486, 0.4986, 0.1833], ["Si", 0.7486, 0.9986, 0.1833], ["Si", 0.7486, 0.4986, 0.1833], ["Ge", 0.0014, 0.2514, 0.1832], ["Ge", 0.0014, 0.7514, 0.1832], ["Ge", 0.5014, 0.2514, 0.1832], ["Ge", 0.5014, 0.7514, 0.1832], ["Ge", 0.1264, 0.1236, 0.1374], ["Ge", 0.3736, 0.3764, 0.1374], ["Ge", 0.1264, 0.6236, 0.1374], ["Ge", 0.3736, 0.8764, 0.1374], ["Ge", 0.6264, 0.1236, 0.1374], ["Ge", 0.8736, 0.3764, 0.1374], ["Ge", 0.6264, 0.6236, 0.1374], ["Ge", 0.8736, 0.8764, 0.1374], ["Ge", 0.0003, 0.996, 0.0892], ["Ge", 0.2497, 0.2524, 0.0899], ["Ge", 0.9913, 0.5044, 0.0885], ["Ge", 0.2456, 0.756, 0.0911], ["Ge", 0.4905, 0.0031, 0.0883], ["Ge", 0.7547, 0.2498, 0.0903], ["Ge", 0.507, 0.4904, 0.0916], ["Ge", 0.7473, 0.7554, 0.0893], ["Ge", 0.3674, 0.1333, 0.0381], ["Ge", 0.3611, 0.6092, 0.0521], ["Ge", 0.8665, 0.1133, 0.0425], ["Ge", 0.8674, 0.6351, 0.0386], ["Si", 0.1218, 0.3766, 0.0462], ["Si", 0.1282, 0.881, 0.0412], ["Si", 0.6458, 0.3816, 0.0438], ["Si", 0.6173, 0.8771, 0.0442], ["Si", 0.2262, 0.0177, 0.9937], ["Si", 0.2142, 0.5226, 0.0032], ["Si", 0.7108, 0.0198, 0.9989], ["Si", 0.7367, 0.5245, 0.9915], ["Ge", 0.0208, 0.225, 0.0021], ["Ge", 0.0186, 0.7452, 0.9919], ["Ge", 0.5264, 0.253, 1.0], ["Ge", 0.5076, 0.711, 0.0093], ["O", 0.4126, 0.4293, 0.8752], ["O", 0.1292, 0.1277, 0.4779], ["N", 0.8744, 0.5457, 0.6774], ["O", 0.2118, 0.2033, 0.7876], ["Zr", 0.9719, 0.8529, 0.8746], ["O", 0.9644, 0.664, 0.5588], ["Zr", 0.3364, 0.2254, 0.5636], ["N", 0.808, 0.5138, 0.9428], ["O", 0.6434, 0.3523, 0.8527], ["O", 0.3344, 0.6576, 0.8858], ["Zr", 0.1975, 0.6148, 0.8467], ["O", 0.919, 0.1618, 0.546], ["O", 0.8335, 0.5081, 0.588], ["O", 0.4524, 0.5216, 0.5196], ["Zr", 0.7004, 0.9594, 0.8926], ["Zr", 0.0731, 0.0741, 0.5567], ["Zr", 0.84, 0.0496, 0.7645], ["O", 0.6679, 0.7847, 0.67], ["Zr", 0.4765, 0.5712, 0.8367], ["O", 0.995, 0.9592, 0.5013], ["O", 0.6514, 0.0972, 0.7516], ["O", 0.6211, 0.1269, 0.9851], ["Zr", 0.0566, 0.1134, 0.6942], ["O", 0.759, 0.6655, 0.7477], ["N", 0.6384, 0.6371, 0.8197], ["Zr", 0.3519, 0.8881, 0.5556], ["O", 0.7601, 0.8967, 0.7389], ["Zr", 0.3871, 0.8342, 0.9146], ["O", 0.1075, 0.9895, 0.8743], ["O", 0.0999, 0.6455, 0.4733], ["O", 0.9511, 0.2843, 0.8649], ["O", 0.3796, 0.7172, 0.5934], ["Zr", 0.1146, 0.3301, 0.8217], ["O", 0.325, 0.5445, 0.6475], ["N", 0.7931, 0.2867, 0.6049], ["O", 0.8719, 0.1402, 0.7027], ["O", 0.0643, 0.4269, 0.6165], ["O", 0.4162, 0.6986, 0.9617], ["O", 0.9886, 0.6847, 0.7489], ["O", 0.5546, 0.797, 0.7597], ["N", 0.6387, 0.1173, 0.4875], ["Zr", 0.058, 0.8634, 0.6369], ["Zr", 0.5511, 0.0951, 0.8089], ["O", 0.3464, 0.9178, 0.8609], ["O", 0.978, 0.2774, 0.9483], ["Zr", 0.0204, 0.1363, 0.9005], ["O", 0.0632, 0.8835, 0.5717], ["O", 0.71, 0.3809, 0.7628], ["O", 0.6576, 0.2836, 0.6745], ["O", 0.8079, 0.1699, 0.8092], ["Zr", 0.9813, 0.5177, 0.7319], ["O", 0.0842, 0.7429, 0.8377], ["Zr", 0.3559, 0.8236, 0.7589], ["O", 0.7271, 0.0435, 0.5908], ["O", 0.2158, 0.9225, 0.7889], ["O", 0.4704, 0.2343, 0.772], ["O", 0.4635, 0.9271, 0.5071], ["Zr", 0.6856, 0.1886, 0.5521], ["Zr", 0.4372, 0.5087, 0.9366], ["O", 0.9732, 0.3878, 0.783], ["O", 0.5175, 0.215, 0.569], ["O", 0.3407, 0.6686, 0.8013], ["O", 0.6612, 0.0111, 0.666], ["Zr", 0.7212, 0.444, 0.6403], ["Zr", 0.9543, 0.3307, 0.5622], ["Zr", 0.0286, 0.7838, 0.5187], ["Zr", 0.4268, 0.5412, 0.5845], ["Zr", 0.3047, 0.7222, 0.6605], ["O", 0.6909, 0.7609, 0.5727], ["O", 0.3027, 0.2085, 0.6352], ["O", 0.8528, 0.7545, 0.4956], ["Zr", 0.0658, 0.8561, 0.7608], ["O", 0.209, 0.7755, 0.7236], ["O", 0.2136, 0.4737, 0.8005], ["O", 0.2266, 0.8024, 0.5099], ["O", 0.4054, 0.6549, 0.7177], ["O", 0.2773, 0.4658, 0.9613], ["Zr", 0.776, 0.6365, 0.5438], ["N", 0.3619, 0.3636, 0.7093], ["O", 0.762, 0.9575, 0.9563], ["O", 0.296, 0.9464, 0.956], ["N", 0.7931, 0.7848, 0.8711], ["O", 0.618, 0.1167, 0.8771], ["O", 0.1216, 0.2454, 0.5655], ["Zr", 0.5865, 0.6182, 0.7423], ["Zr", 0.7619, 0.1547, 0.6507], ["Zr", 0.32, 0.1944, 0.7315], ["O", 0.8874, 0.02, 0.8877], ["O", 0.4385, 0.991, 0.7753], ["O", 0.4143, 0.8751, 0.6933], ["Zr", 0.6447, 0.8915, 0.6136], ["O", 0.1361, 0.2669, 0.6955], ["Zr", 0.3084, 0.5125, 0.7413], ["O", 0.594, 0.5105, 0.6018], ["O", 0.9118, 0.8865, 0.8024], ["O", 0.4759, 0.9395, 0.606], ["O", 0.1264, 0.6893, 0.641], ["Zr", 0.2322, 0.3795, 0.6494], ["O", 0.7609, 0.3127, 0.5098], ["O", 0.8513, 0.4951, 0.8565], ["O", 0.4827, 0.4882, 0.7742], ["O", 0.561, 0.5933, 0.8984], ["O", 0.3222, 0.272, 0.5007], ["O", 0.3188, 0.3967, 0.5878], ["N", 0.5045, 0.3351, 0.9491], ["Zr", 0.9467, 0.4303, 0.9077], ["O", 0.0999, 0.4788, 0.8755], ["Zr", 0.8327, 0.7577, 0.696], ["O", 0.4045, 0.1567, 0.8504], ["Zr", 0.5641, 0.3352, 0.7284], ["O", 0.9807, 0.4418, 0.509], ["Zr", 0.3463, 0.0324, 0.6479], ["O", 0.1632, 0.2057, 0.8693], ["O", 0.9851, 0.8864, 0.6994], ["O", 0.4541, 0.1067, 0.6954], ["Zr", 0.5742, 0.9535, 0.7188], ["O", 0.5541, 0.874, 0.9136], ["O", 0.0228, 0.0465, 0.7567], ["N", 0.2731, 0.0457, 0.5672], ["O", 0.2262, 0.0483, 0.7007], ["O", 0.1465, 0.5035, 0.7089], ["Zr", 0.7343, 0.7943, 0.8004], ["Zr", 0.7305, 0.6146, 0.8818], ["O", 0.035, 0.0537, 0.6303], ["Zr", 0.7963, 0.3444, 0.8164], ["O", 0.6027, 0.5896, 0.9866], ["Zr", 0.2525, 0.0537, 0.8372], ["N", 0.6652, 0.6159, 0.4864], ["O", 0.1175, 0.1073, 0.9725], ["O", 0.2432, 0.8826, 0.6335], ["O", 0.0053, 0.7886, 0.9359], ["O", 0.1161, 0.6171, 0.9854], ["Zr", 0.5145, 0.2711, 0.8857], ["O", 0.6636, 0.9487, 0.8225], ["Zr", 0.9819, 0.5861, 0.6221], ["O", 0.9022, 0.7649, 0.6341], ["O", 0.6071, 0.4989, 0.6944]]}, "definitions": "The barrier for holes is the channel's valence edge less the insulator's, and that for electrons is the insulator's conduction edge less the channel's. By our own rule, the glass's valence edge passes over one filled level for every 20 anions, which in oxides usually puts it 0.2 to 0.7 eV under the highest, and with nitrogen can put it further. Its conduction edge passes over up to as many empty levels that are spread over fewer than ten atoms.", "run_times": ["r²SCAN and HSE06 on the channel's crystal in our DFT code (8 atoms): 227 s on 16 vCPUs (AMD EPYC).", "melt, quench and vibrations of the glass with PET-MAD, 6 runs (99 atoms): 1,173 to 2,043 s each on 4 vCPUs (AMD EPYC, Intel Xeon).", "r²SCAN relaxation of the glass in our DFT code, 6 runs (99 atoms): 108 to 392 s each on 16 vCPUs (AMD EPYC).", "levels of the glass in our DFT code, once with HSE06 and twice with dielectric-dependent PBE0, 6 runs (99 atoms): 217 to 528 s each on 16 vCPUs (AMD EPYC, Intel Xeon).", "melt and quench of the insulator on the channel with PET-MAD, 10 runs (225 atoms): 585 to 3,110 s each on 16 vCPUs (AMD EPYC, Intel Xeon).", "r²SCAN relaxation of the stack in our DFT code, 10 runs (225 atoms): 145 to 624 s each on 16 vCPUs (AMD EPYC, Intel Xeon)."]}